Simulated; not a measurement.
{"formula": "GeSi3O8", "space_group": "P3_221", "property": "pair of antisites", "of": {"defect": "Ge and Si on each other's sites", "charge": 0}, "method": {"name": "r²SCAN supercell, relaxed in a fixed cell", "program": "dft", "known_error": "It wasn't checked against measurement; in seven tests a larger cell changed it by up to 0.34 eV, and may change it by more where the two atoms aren't neighbours or leave their sites."}, "notes": ["Two nearby atoms of unlike elements, from among Ge and Si, were exchanged in a supercell of 108 atoms that repeats every 11.3 Å, and all atoms were relaxed in the fixed cell.", "Only the neutral defect was calculated, though in a crystal with a gap a charged one may cost less.", "An element's sites are numbered in the order in which the structure lists them.", "The remaining notes are on the crystal's structure and ground state.", "The gap in r²SCAN is typically 20 to 30% too narrow, by our tests."], "values": {"energy_to_exchange_two_nearby_atoms_eV": 0.01}, "structure": {"cell": {"a": 9.877, "c": 5.465}, "sites": [["Ge", "3a", 0.2359, 0, "2/3"], ["Si", "3a", 0.7296, 0, "2/3"], ["Si", "6c", 0.232, 0.5026, 0.6811], ["O", "6c", 0.0582, 0.8527, 0.5585], ["O", "6c", 0.0658, 0.3701, 0.5717], ["O", "6c", 0.1408, 0.7072, 0.2306], ["O", "6c", 0.2095, 0.6407, 0.7957]], "relaxed_in": "r²SCAN", "starting_structure": "an ordered model of a disordered alloy, made by putting other elements into a structure from the Materials Project or the Crystallography Open Database and relaxing it with the learned potential PET-OMat"}, "ground_state": {"method": "r²SCAN", "program": "dft", "energy_above_hull_meV_per_atom": 22, "magnetic_order": "none"}, "notes_on_the_results": {"notes": ["The cheapest pair is Ge–Si2 (3.13 Å), whose exchange takes 0.01 eV.", "The mean distance to the atoms that were nearest to each site goes from 1.73 to 1.62 Å with Si on Ge's site (4 O) and from 1.62 to 1.73 Å with Ge on Si2's site (4 O).", "The crystal's gap in r²SCAN is 5.74 eV, and the swap leaves no level deep in it, and no free electrons or holes.", "A learned potential (PET-OMat) gave DFT its first guesses, and found no other low minimum by pushing the atoms around this pair, leaving aside any in which it goes back. Also relaxed: Ge–Si1 (3.11 Å), 0.02 eV higher."]}, "run_times": {"this_property": ["The learned potential PET-OMat, relaxations of a supercell with an antisite pair (108 atoms, 2 defect positions): 1.7 min on 16 vCPUs (AMD EPYC).", "r²SCAN relaxation in a fixed cell, 3 runs (108 atoms, 2×2×2 k-mesh): from 38 s (4 steps) to 43 s (5 steps) on 16 vCPUs (AMD EPYC), summing to 2.0 min.", "r²SCAN single point, 7 runs: from 13 s (36 atoms, 81 k-points) to 1.9 min (108 atoms, 3×3×3 k-mesh) on 16 vCPUs (AMD EPYC), summing to 7.3 min.", "r²SCAN single point (36 atoms, 24 k-points): 21 s on 4 vCPUs (AMD EPYC).", "Together these used 3.0 vCPU-hours.", "Its runs, timed or not, include those on the perfect crystal."]}}